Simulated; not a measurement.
{"formula": "HgMnGa4S8", "space_group": "P-4", "property": "electric field gradients and quadrupole couplings", "method": {"name": "r²SCAN", "program": "dft", "known_error": "These runs use the DFT code's usual PAW data, as the ground state did."}, "notes": ["The gradients are for atoms at rest. Vzz is the tensor's principal value of largest size. A coupling is the size of eQVzz/h, for the isotope's tabulated quadrupole moment Q (Stone, IAEA, INDC(NDS)-0833, 2021). A site's number counts its element's sites in the structure's order.", "Spin–orbit coupling is left out, which can move the gradients at and beside Hg. In our tests it moved some heavy elements' by next to nothing, and Bi's in Bi₂Se₃ by over half.", "We haven't compared a gradient at Hg with measurement, so the known error doesn't cover it.", "The gradients are those of the magnetic state, whose order, uneven filling of the orbitals or slight distortion can give a site a gradient or an asymmetry that the structure's symmetry forbids. Where it makes a site's atoms differ, the largest is given. An NQR line leaves out the hyperfine field of that order, which would split it.", "The remaining notes are on the crystal's structure and ground state.", "r²SCAN can choose the wrong magnetic order, or give one to a crystal that really has none."], "caution": "The crystal's structure or ground state is in some doubt; see the notes after the results.", "values": {"sites": {"Hg": {"Vzz_1e21_V_per_m2": 6.31, "asymmetry": 0.0, "Vzz_axis": "along c", "isotope": "201Hg", "quadrupole_coupling_size_MHz": 59.1, "highest_NQR_line_MHz": 29.5}, "Mn": {"Vzz_1e21_V_per_m2": 2.55, "asymmetry": 0.0, "isotope": "55Mn", "quadrupole_coupling_size_MHz": 20.4, "highest_NQR_line_MHz": 6.11}, "Ga1": {"Vzz_1e21_V_per_m2": 0.46, "asymmetry": 0.04, "isotope": "69Ga", "quadrupole_coupling_size_MHz": 1.89, "highest_NQR_line_MHz": 0.944}, "Ga2": {"Vzz_1e21_V_per_m2": -1.63, "asymmetry": 0.0, "isotope": "69Ga", "quadrupole_coupling_size_MHz": 6.73, "highest_NQR_line_MHz": 3.36}, "Ga3": {"Vzz_1e21_V_per_m2": -0.92, "asymmetry": 0.66, "isotope": "69Ga", "quadrupole_coupling_size_MHz": 3.8, "highest_NQR_line_MHz": 2.03}, "S1": {"Vzz_1e21_V_per_m2": -10.0, "asymmetry": 0.68, "isotope": "33S", "quadrupole_coupling_size_MHz": 16.8, "highest_NQR_line_MHz": 9.03}, "S2": {"Vzz_1e21_V_per_m2": -8.97, "asymmetry": 0.46, "isotope": "33S", "quadrupole_coupling_size_MHz": 15.1, "highest_NQR_line_MHz": 7.79}}}, "structure": {"cell": {"a": 5.526, "c": 10.262}, "sites": [["Hg", "1a", 0, 0, 0], ["Mn", "1d", 0.5, 0.5, 0.5], ["Ga", "1b", 0, 0, 0.5], ["Ga", "1c", 0.5, 0.5, 0], ["Ga", "2g", 0, 0.5, 0.2524], ["S", "4h", 0.2357, 0.2414, 0.3709], ["S", "4h", 0.2699, 0.271, 0.8617]], "relaxed_in": "r²SCAN", "starting_structure": "a calculated one, made by putting other elements into a structure from the Materials Project or the Crystallography Open Database and relaxing it with the learned potential PET-OMat"}, "ground_state": {"method": "r²SCAN", "program": "dft", "energy_above_hull_meV_per_atom": 1, "magnetic_order": "antiferromagnetic"}, "notes_on_the_results": {"notes": ["The remaining notes are on the crystal's structure and ground state.", "Without a U, the gap in r²SCAN of a compound with moments on an open d shell can be several times too narrow."]}, "run_times": {"this_property": ["r²SCAN single point with electric field gradients (28 atoms, 64 k-points, spin-polarised): 76 s on 16 vCPUs (Intel Xeon)."]}}